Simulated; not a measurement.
{"material": "amorphous Ti₄₄Hf₃₂Y₂₄ oxide", "nominal_atomic_percent": {"Hf": 11.11, "O": 65.28, "Ti": 15.28, "Y": 8.33}, "how_its_cells_were_made": "The learned potential PET-MAD-S 1.6 cooled 6 melts of about 98 atoms (starting temperature 4200 to 4400 K) at 92 to 97 K/ps, with its pressure corrected to DFT's, to 45% of their starting temperature, and then to 300 K in a few ps. VASP, in r²SCAN+rVV10 without spin, then relaxed each glass's atoms and volume at 0 K. Springs kept the hot anions from pairing. So fast a quench leaves more disorder than a real glass has, and the composition may really crystallise or unmix.", "cell": "Number 6 of 6. One cell's values scatter about the glass's.", "atoms_in_the_cell": {"Hf": 11, "O": 64, "Ti": 15, "Y": 8}, "structure": {"method": "A learned potential's quench, last relaxed in r²SCAN+rVV10 by our DFT code.", "cubic_cell_side_angstrom": 10.683, "positions_angstrom": {"Hf": [[10.37, 4.31, 2.31], [3.4, 7.57, 9.13], [8.53, 8.86, 8.18], [1.83, 7.66, 2.17], [4.4, 2.42, 7.39], [6.22, 5.65, 9.44], [6.76, 0.69, 5.76], [2.59, 4.29, 5.14], [9.14, 1.12, 3.18], [7.78, 5.98, 3.75], [10.67, 0.52, 5.99]], "O": [[0.35, 0.82, 3.92], [1.86, 4.33, 9.86], [6.49, 4.56, 2.92], [3.47, 9.4, 5.09], [7.13, 10.09, 7.27], [6.07, 9.91, 4.46], [0.1, 2.09, 8.98], [9.91, 6.32, 10.13], [1.98, 7.59, 0.06], [7.76, 8.67, 1.27], [3.98, 5.85, 10.17], [3.28, 2.41, 9.2], [3.47, 6.21, 5.81], [2.92, 2.31, 4.21], [6.54, 1.95, 7.56], [4.62, 1.02, 5.81], [10.53, 4.55, 8.29], [4.29, 9.02, 10.2], [6.1, 6.93, 0.34], [1.22, 4.14, 3.64], [0.87, 2.64, 1.73], [10.37, 2.66, 6.36], [5.03, 4.26, 8.25], [10.02, 0.36, 1.54], [3.71, 7.23, 2.66], [6.19, 6.09, 5.42], [10.44, 8.25, 1.98], [2.49, 3.32, 6.98], [3.85, 4.56, 3.52], [7.35, 0.62, 2.37], [6.92, 9.53, 9.63], [7.62, 7.01, 8.64], [8.62, 4.85, 6.72], [0.12, 9.22, 5.56], [5.04, 6.81, 8.02], [1.1, 7.36, 4.03], [6.83, 2.55, 4.88], [2.09, 9.66, 2.54], [1.41, 0.05, 0.09], [9.31, 4.48, 4.09], [4.46, 0.37, 8.21], [2.83, 8.77, 7.6], [9.77, 10.48, 7.76], [3.47, 3.84, 1.15], [5.59, 1.14, 10.47], [8.04, 1.43, 9.72], [1.91, 0.6, 6.73], [4.66, 3.8, 5.81], [8.82, 9.63, 3.57], [1.77, 6.55, 8.46], [0.93, 5.31, 5.92], [2.96, 1.26, 1.79], [0.96, 5.71, 1.41], [8.89, 2.86, 2.06], [8.72, 0.85, 5.27], [9.84, 7.41, 7.48], [5.36, 9.62, 1.89], [8.85, 6.02, 1.98], [6.6, 7.51, 3.24], [5.73, 4.13, 0.12], [7.91, 4.54, 9.21], [9.09, 7.14, 4.74], [9.45, 8.85, 9.97], [5.24, 2.15, 2.73]], "Ti": [[3.38, 10.31, 6.7], [1.05, 6.03, 10.16], [1.17, 0.46, 1.9], [4.98, 5.54, 6.62], [9.11, 5.9, 8.32], [2.53, 3.03, 2.55], [6.5, 0.56, 9.0], [3.8, 3.99, 10.09], [9.23, 7.64, 0.83], [1.21, 3.34, 8.41], [5.97, 8.76, 0.37], [7.1, 9.52, 2.88], [10.16, 8.36, 4.05], [5.5, 3.37, 4.0], [10.07, 4.37, 5.75]], "Y": [[4.8, 7.77, 4.47], [4.02, 0.34, 3.54], [10.09, 0.29, 10.02], [6.87, 2.44, 1.11], [8.71, 2.84, 8.11], [3.5, 0.44, 10.34], [4.82, 5.58, 1.76], [1.29, 7.45, 6.43]]}}, "density": {"method": "The volume that VASP's r²SCAN+rVV10 gave after the learned potential's quench.", "known_error": "It was 4% from the measured density (root mean square) in 45 oxide glasses and dense films.", "g_per_cm3": 6.02}, "thermal_conductivity": {"method": "Calculated by the harmonic theory of Allen and Feldman, in r²SCAN+rVV10 without spin, by our plane-wave PAW DFT code. That relaxed the cell's atoms again at its volume, to 0.003 eV/Å, and found its force constants by perturbation theory, at 500 eV and Γ. They were interpolated to 4×4×4 wavevectors, with the long-ranged forces of the Born charges. A mode's diffusivity sums its couplings to the others by the heat flux, and we gave that sum's delta function a Gaussian's standard deviation of 1.2 meV, which is four spacings of the lower half of the modes. The modes have Bose–Einstein statistics, and the structure is frozen at every temperature. Anharmonicity, the long free paths of sound waves, any electrons' heat and a film's interfaces are left out.", "known_error": "It usually reads low, and it failed its check on films. For about 55 bulk oxide glasses at room temperature, it gave a median 0.8 of the measured value, and 0.65 to 1.1 for eight in ten. About a quarter of those were measured as diffusivities, which we multiplied by our own heat capacities. For 19 oxide and nitride films the median was 0.8 too, but that range was 0.5 to 1.6, and it predicted the changes between one laboratory's films no better than assuming none. In–Zn and In–Ga–Zn oxides read 0.45 to 0.75, and no oxide of Hf or Zr could be checked. Other temperatures are nearly unchecked, and the cold values can be much lower still, as Si₃N₄'s was at 100 K.", "at_300_k_w_per_m_k": 0.885, "along_x_y_and_z_at_300_k_w_per_m_k": [0.885, 0.853, 0.917], "by_temperature_w_per_m_k": {"100 K": 0.423, "150 K": 0.595, "200 K": 0.724, "250 K": 0.818, "300 K": 0.885, "400 K": 0.97, "500 K": 1.02, "600 K": 1.05}}, "dielectric_response": {"method": "Perturbation theory in r²SCAN+rVV10 by our DFT code, on a shifted 2×2×2 mesh, with the ions' part from the harmonic modes at Γ. One soft mode can dominate that part in a cell.", "known_error": "These weren't themselves checked against measurements. In 356 oxide cells both constants were a median 2% above those of a method in VASP, whose static constant erred by about 25% against measured oxides. That one was 1.6 to 1.8 times too high for five of nine films with much La or Zr, and only 0.4 to 0.6 of the four highest measured constants, those of Nb₂O₅, SrTa₂O₆, LaLuO₃ and a bismuth borate.", "electronic_dielectric_constant": 4.58, "static_dielectric_constant": 21.9, "mean_born_charges_e": {"Hf": 5.22, "O": -2.51, "Ti": 4.7, "Y": 4.07}}, "run_times": ["r²SCAN+rVV10 relaxation, perturbation theory with a field and Allen–Feldman sums in our DFT code (98 atoms): 548 s on 16 vCPUs (AMD EPYC)."]}